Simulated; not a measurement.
{"formula": "NaCuTiS3", "space_group": "Pnma", "property": "point defect", "of": {"defect": "Ti on Cu's site"}, "method": {"name": "HSE06 supercell at one k-point, with the atoms held where r²SCAN left them after a search in PBEsol, and corrected for its size", "program": "VASP 6.6.1, with our DFT code for the band gap and the permittivities, and pydefect 0.10.1 for the correction"}, "notes": ["Each charge's spin was chosen at a k-point that splits degenerate levels, and in PBEsol unless another came close there, so a higher one may be the true one. Only the nearest neighbours are listed, so longer bonds may be left out.", "The remaining notes are on the crystal's structure and ground state.", "r²SCAN puts Cu's and Ag's filled d levels too high, so such a compound's gap is typically 0.6 to 1.1 eV too narrow, and can close."], "caution": "Some of these results are doubtful; see the notes after them.", "values": {"host_band_gap_eV": 0.96}, "structure": {"cell": {"a": 12.886, "b": 3.572, "c": 9.587}, "sites": [["Na", "4c", 0.234, 0.25, 0.0421], ["Cu", "4c", 0.4885, 0.25, 0.5947], ["Ti", "4c", 0.0116, 0.25, 0.3258], ["S", "4c", 0.0948, 0.25, 0.5653], ["S", "4c", 0.3665, 0.25, 0.761], ["S", "4c", 0.401, 0.25, 0.3728]], "relaxed_in": "r²SCAN", "starting_structure": "a calculated one from the Materials Project"}, "ground_state": {"method": "r²SCAN", "program": "our DFT code", "energy_above_hull_meV_per_atom": 0, "magnetic_order": "none"}, "notes_on_the_results": {"notes": ["Charges from +3 to +1 were calculated, in a supercell of 72 atoms whose images lie 9.6 Å apart. There, at one mean-value k-point, away from Γ, VASP relaxed eleven defect structures with PBEsol, and then, with r²SCAN, the best at each charge that the defect held. A relaxation stops, often at its first step in the second functional, once it is predicted to gain under 4 meV more in the first or 8 meV in the second, and that gain is counted. One that runs out of steps may have up to 50 meV left. The size correction (after Kumagai and Oba) uses a static permittivity of 10 to 74 by axis, from our DFT code's perturbation theory with r²SCAN. That functional gives this crystal a direct gap of only 0.29 eV, so the permittivity is a rough one, from a coarse k-mesh that avoids the points of high symmetry.", "VASP then ran HSE06 on two of the defect's structures and on the perfect cell, with the atoms held. Those are the states that were stable in r²SCAN or might become so, with any other spin that lay lowest in PBEsol but that neither of the two could hold, and the hybrid hasn't tested any other charge. The valence-band top is the perfect cell's highest level, moved by r²SCAN's step from its k-point to the true top, and the gap of 1.0 eV is HSE06's by our DFT code.", "A charge of +3 isn't counted, since its last carriers are probably the band's own, which only so small a cell holds near the defect.", "As the Fermi level rises through the gap, the defect's charge seems to go from +3 to +1, then 0. (+3/+1) isn't settled: at a charge of +2, not every starting structure settled in the search for a distortion that traps its electron. Whatever that state's energy, the charges +3 and +1 cross 0.14 eV above the valence-band top and 0.82 eV below the conduction-band bottom. The charge of +1 may not be stable at all, since the state at a charge of +2 may lie lower. (+1/0) isn't settled: at a charge of 0, a further electron may well be held like the one before it, but this method can't show by how much. It isn't known whether the defect can turn negative.", "Counting from the valence-band top, the study from r²SCAN's energies, in the same gap, has (+1/0) not settled.", "At a charge of +3, it has 4 S at 2.23 to 2.29 Å and 2 Cu at 2.68 Å, where Cu had 4 S at 2.24 to 2.41 Å and 2 Cu at 2.56 Å. At a charge of +1, with two unpaired electrons and 59% of the atoms' spin on two Ti, it has 4 S at 2.23 to 2.30 Å and 2 Cu at 2.69 Å, where Cu had 4 S at 2.24 to 2.41 Å and 2 Cu at 2.56 Å.", "At a charge of +3 a carrier has a wide orbital, which in so small a cell gains up to 0.10 eV too much by exchange with itself, so it may be bound that much less.", "Where Ti has a partly filled d or f shell, its levels are less sure, since its structures and spins come from semilocal functionals, and a hybrid too can misplace such a shell. Not every starting structure settled in the search for a distortion that traps an electron at a charge of +3, so a lower state at a charge of +2 may have been missed."], "on_the_method": {"known_error": "This sort of defect wasn't checked systematically, but donors' levels deeper than 0.1 eV were 0.3 eV from measured ones on average, and anion vacancies' 0.5 eV."}}, "run_times": {"this_property": ["Our DFT code, r²SCAN single point (24 atoms, 20 k-points): 12 s on 4 vCPUs (AMD EPYC).", "Our DFT code, HSE06 single point with band energies, 2 runs (24 atoms, 48 k-points): 2.6 min (bands at 1 k-point) and 3.3 min (bands at 5 k-points) on 32 vCPUs (AMD EPYC).", "Our DFT code, HSE06 single point (24 atoms, 48 k-points): 2.5 min on 32 vCPUs (AMD EPYC).", "Our DFT code, r²SCAN single point with band energies (24 atoms, 48 k-points, bands at 4 k-points): 13 s on 4 vCPUs (AMD EPYC).", "Our DFT code, r²SCAN DFPT permittivity and Born charges with their ground state (24 atoms, 24 k-points): 6.5 min on 16 vCPUs (AMD EPYC).", "Our DFT code, r²SCAN DFPT Γ-point phonons with their ground state (24 atoms, 24 k-points): 51 min on 16 vCPUs (AMD EPYC).", "pydefect, finite-size charge corrections, 16 runs: 2 to 4 s each on 4 vCPUs (AMD EPYC), summing to 49 s.", "Its runs, timed or not, include those on the perfect crystal, and the semilocal search for the defect's structures."]}}